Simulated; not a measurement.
{"formula": "Na2LiGaP2", "space_group": "Cmce", "property": "relaxed structure and formation energy", "method": {"name": "r²SCAN", "program": "dft", "known_error": "On compounds other than oxides and halides in our tests, it missed measured formation enthalpies by 0.06 eV per atom and volumes by 1.6% on average. Its competing phases and elements may have used any of our builds. Put on one zero, their energies agreed within 0.13 meV per atom in nine of ten, but about one magnetic run in fifty ended in another state."}, "notes": ["A learned potential took the relaxation's first steps, and DFT finished it. No distortion of lower symmetry was looked for, except any that an order of spins or orbitals brings, so the crystal may be unstable against one.", "The hull is built from a list of measured and predicted phases of these elements, in the same method. Most of those were relaxed by a learned potential and then loosely by DFT, which in a few left the potential's cell as it was.", "A label such as Na1 counts that element's sites, in the structure's order.", "Our list of phases has no other structure of this formula, so none was compared.", "The gap in r²SCAN is typically 20 to 30% too narrow, by our tests."], "values": {"formation_energy_eV_per_atom": -0.676, "energy_above_hull_meV_per_atom": 0, "cohesive_energy_eV_per_atom": 2.9, "band_gap_eV": 1.91, "gap_is_direct": false, "least_direct_gap_eV": 1.97, "density_g_per_cm3": 2.71, "volume_Å3_per_atom": 18.86, "magnetic_order": "none", "dimensions_of_bonding": 3, "is_polar": false, "nearest_neighbours_Å": {"Ga–P": 2.42, "Li–P": 2.52, "Na–P": 2.94}, "neighbours": {"Na1": "5 P (1 at 2.94, 2 at 3.04 and 2 at 3.09 Å) and 2 Ga at 3.14 Å", "Na2": "5 P at 2.97 to 3.08 Å and 2 Li at 3.04 Å", "Li": "4 P (2 at 2.52 and 2 at 2.57 Å), 1 Li at 2.77 Å and 3 Ga (2 at 2.87 and 1 at 2.90 Å) [LiP₄ tetrahedron, angles 106 to 115°]", "Ga": "4 P (2 at 2.42 and 2 at 2.44 Å), 3 Li (2 at 2.87 and 1 at 2.90 Å), 1 Ga at 3.07 Å and 2 Na at 3.14 Å [GaP₄ tetrahedron, angles 101 to 113°]", "P1": "2 Ga at 2.44 Å, 2 Li at 2.52 Å and 5 Na (1 at 2.94, 2 at 3.04 and 2 at 3.08 Å)", "P2": "2 Ga at 2.42 Å, 2 Li at 2.57 Å and 5 Na at 2.97 to 3.09 Å"}, "shortest_distances_of_other_pairs_Å": {"Na–Na": 3.45}, "lowest_mixture_of_other_formulas": [{"formula": "Na3GaP2", "space_group": "P2_1/c", "share_of_atoms": 0.667, "formation_energy_eV_per_atom": -0.542, "structure_is_by_analogy": true}, {"formula": "Li3GaP2", "space_group": "Cmce", "share_of_atoms": 0.333, "formation_energy_eV_per_atom": -0.748, "structure_is_from": "our own calculations"}], "energy_above_that_mixture_meV_per_atom": -65}, "structure": {"cell": {"a": 11.641, "b": 13.576, "c": 5.727}, "sites": [["Na", "8e", 0.25, 0.1792, 0.25], ["Na", "8f", 0, 0.177, 0.7174], ["Li", "8d", 0.381, 0, 0], ["Ga", "8d", 0.132, 0, 0], ["P", "8e", 0.25, 0.3959, 0.25], ["P", "8f", 0, 0.1041, 0.2145]], "relaxed_in": "r²SCAN", "before_relaxation": {"source": "a calculated one from the Open Quantum Materials Database", "space_group": "Cmce", "cell": {"a": 11.682, "b": 13.629, "c": 5.735}, "sites": [["Na", "8e", 0.25, 0.1797, 0.25], ["Na", "8f", 0, 0.1774, 0.7196], ["Li", "8d", 0.3811, 0, 0], ["Ga", "8d", 0.1317, 0, 0], ["P", "8e", 0.25, 0.3951, 0.25], ["P", "8f", 0, 0.1047, 0.2175]]}}, "notes_on_the_results": {"notes": ["Through its 5 P, each Na shares edges with 8 Na, 2 Li and 2 Ga, and corners with 4 Na (Na–P–Na 141 to 143°), 6 Li and 6 Ga. Through its 4 P, Li shares edges with 4 Na, 1 Li and 3 Ga, and corners with 12 Na, 2 Li (Li–P–Li 112°) and 2 Ga. Through its 4 P, Ga shares edges with 4 Na, 3 Li and 1 Ga, and corners with 12 Na, 2 Li and 2 Ga (Ga–P–Ga 109°).", "The formation energy is relative to bcc Na, bcc Li, α-Ga and black P (measured enthalpies usually start from red P or else from white P, which lies higher).", "The relaxed crystal is itself among the listed phases, one from OQMD.", "No moments survive from a start with parallel spins.", "The band gap is indirect, from Γ to a point near k = (0.37, 0, 0). At their nearest, the two edges' k-points lie 0.20 Å⁻¹ apart. The least direct gap lies at Γ. Here k is in the reciprocal axes of the conventional cell."]}, "run_times": {"relaxation_and_ground_state": ["The learned potential PET-MAD, first guess at the structure, which DFT may not use (24 atoms): 9 s on 4 vCPUs (Intel Xeon).", "r²SCAN single point (24 atoms, 24 k-points, spin-polarised): 35 s on 4 vCPUs (Intel Xeon).", "r²SCAN single point (24 atoms, 120 k-points): 17 s on 16 vCPUs (Intel Xeon).", "r²SCAN relaxation (24 atoms, 24 k-points, 4 steps): 6 s on 16 vCPUs (Intel Xeon).", "r²SCAN single point with band energies, 2 runs (24 atoms, 24 k-points): 9 s (bands at 17 k-points) and 14 s (bands at 53 k-points) on 16 vCPUs (Intel Xeon).", "r²SCAN single point with band energies (24 atoms, 24 k-points, bands at 7 k-points): 16 s on 4 vCPUs (Intel Xeon).", "Together these used 16 vCPU-minutes."]}}